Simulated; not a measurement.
{"formula": "V2MoCo", "space_group": "P4/mmm", "property": "optical response and colour of a metal", "method": {"name": "r²SCAN", "program": "dft", "known_error": "In our tests on 21 metals, its reflectance near 633 nm missed the measured one by 4 percentage points in the median, but by 19 to 28 in copper, TiN and AuAl₂, and in an earlier test by 38 in VN."}, "notes": ["The spectrum is that of independent particles, without local fields or spin–orbit coupling. The free electrons' damping isn't calculated, but taken as 0.1 eV. The transitions between bands are smeared by 0.1 eV, and their lifetimes, which would smooth peaks and dips, are left out.", "A reflectance is a flat surface's at normal incidence, and the colour is that of its mirror reflection in daylight. They and ε are means over polarisations. The film is free-standing and has that mean ε, and the sunlight is AM1.5G. The sphere is far smaller than the wavelength, and a value for a range is a mean over photon energy. The dip is the lowest clear local minimum from 390 to 750 nm, and its place is only rough.", "These are the figures of the magnetic order that is given, and can change much with that order. The plasma energy and colour can be far off if the moments are false.", "The lowest plasmon is taken as the first energy at which ε₁ rises through zero with an ε₂ under 2, or under 5 if that zero is sharp. The strongest peak of energy loss can lie far higher. Over 8 eV ε₁ often grazes zero, so the plasmon can be many eV wide, and another zero could have counted. Its energy hasn't been tested against measurement.", "The remaining notes are on the crystal's structure and ground state.", "r²SCAN puts the magnetic metals Cr, Fe and Co too low in energy beside many of their compounds, so one that has been made can seem unstable, most of all where that element is among its competing phases.", "r²SCAN can give a metal moments that are too large, or that the real one lacks, and can choose the wrong order."], "structure": {"cell": {"a": 4.18, "c": 3.012}, "sites": [["V", "2e", 0, 0.5, 0.5], ["Mo", "1a", 0, 0, 0], ["Co", "1c", 0.5, 0.5, 0]], "relaxed_in": "r²SCAN", "starting_structure": "a calculated one from the Alexandria database"}, "values": {"unscreened_plasma_energy_of_free_electrons_eV": 4.68, "least_unscreened_plasma_energy_over_polarisations_eV": 4.5, "polarisation_of_plasmon_and_onset": "along c", "lowest_plasmon_eV": 15.34, "interband_onset_eV": null, "reflectance_percent": {"450 nm": 57, "550 nm": 65, "633 nm": 65, "650 nm": 65}, "permittivity_at_633_nm": {"ε1": -3.1, "ε2": 40}, "dip_in_reflectance": {"wavelength_nm": 440, "reflectance_percent": 57}, "interband_ε2": {"0.5 eV": 61, "0.75 eV": 42, "1 eV": 59, "1.25 eV": 58, "1.5 eV": 45, "2 eV": 39, "3 eV": 26, "5 eV": 10}, "plasmonic_quality_−ε1/ε2_at_633_nm": 0.08, "colour_CIELAB": {"L*": 84, "a*": -1, "b*": 6, "C*": 6}, "sunlight_absorbed_by_an_opaque_piece_percent": 35, "daylight_through_a_10_nm_film_percent": 12, "width_of_hyperbolic_range_eV": 0.0, "absorption_of_a_small_sphere_in_water_um2_per_um3": {"400 to 700 nm": 9.0, "700 to 1350 nm": 2.6}, "mean_interband_ε2_from_800_to_2500_nm": 53}, "ground_state": {"method": "r²SCAN", "program": "dft", "energy_above_hull_meV_per_atom": 40, "magnetic_order": "ferromagnetic"}, "notes_on_the_results": {"notes": ["The free electrons' plasma energy is 4.68 eV (4.5 across c and 5.0 along c). The plasmon is given for light polarised along c, where the crystal conducts best. That polarisation's ε₁ first rises through zero at 0.80 eV, but with an ε₂ of 59 that is too damped to count as a plasmon. The lowest zero that is sharp, or has little loss, is the plasmon at 15.34 eV.", "Up to 8 eV, the mean ε₂ of the transitions between bands has a local peak of 69 at 1.1 eV. For light polarised along c, the ε₂ of the transitions between bands is already over 1 at 0.3 eV, the lowest energy that is looked at, so no onset is given. A clear window, in which it stays under 1 just above the plasmon, is looked for only where the plasmon lies under 5 eV.", "At 633 nm, depending on the polarisation, it reflects 64% across c and 69% along c, a contrast of 5 points.", "The absorption of a small sphere of it in water has no strong, clear peak between 0.5 and 5 eV, but rises to 40 μm² per μm³ by 5 eV. The sphere's plasmon needs ε₁ near −3.5 and a small ε₂.", "From 2.71 eV to 3.14 eV, ε₁ is negative for one polarisation and positive for another, and that is the widest of several such stretches. But to count as hyperbolic it has to be larger in size than ε₂ in both, and no such range is 0.05 eV wide. Within that stretch it comes nearest at 2.94 eV, where ε is 1.9 + 26i across c and −2.5 + 26i along c."]}, "run_times": {"this_property": ["r²SCAN single point with independent-particle optics (4 atoms, 4,096 k-points, 69 bands, k·p interpolation between the k-points, spin-polarised): 2.9 min on 4 vCPUs (AMD EPYC)."]}}